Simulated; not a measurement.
{"formula": "Zr7O11N2", "space_group": "P1", "property": "band gap under pressure", "method": {"name": "r²SCAN, from cells of slightly less and more volume with the shape and atoms relaxed, at 0 K", "program": "dft", "known_error": "In our tests of r²SCAN on nine mostly stiff crystals without moments, the gap's dE/d ln V was on average 1.0 eV from the measured one and its dE/dP 7 meV per GPa, though a soft crystal's error per GPa can be many times that."}, "notes": ["The remaining notes are on the crystal's structure and ground state.", "The gap in r²SCAN is typically 20 to 30% too narrow, by our tests."], "caution": "Some of these results are doubtful; see the notes after them.", "values": {"gap_slope_with_pressure_meV_per_GPa": 4.1, "gap_slope_with_log_volume_eV": -0.84, "least_direct_gap_slope_with_log_volume_eV": -0.93, "hydrostatic_bulk_modulus_GPa": 205}, "structure": {"cell": {"a": 8.08, "b": 8.09, "c": 8.12, "alpha": 72.8, "beta": 72.28, "gamma": 72.46}, "sites": [["Zr", "1a", 0, 0, 0], ["Zr", "1a", 0.0128, 0.8403, 0.6352], ["Zr", "1a", 0.0834, 0.5769, 0.284], ["Zr", "1a", 0.1568, 0.3866, 0.9206], ["Zr", "1a", 0.2127, 0.1876, 0.5854], ["Zr", "1a", 0.3302, 0.9456, 0.2369], ["Zr", "1a", 0.3958, 0.6948, 0.8932], ["Zr", "1a", 0.4401, 0.5077, 0.5375], ["Zr", "1a", 0.5212, 0.317, 0.1823], ["Zr", "1a", 0.6052, 0.1012, 0.7932], ["Zr", "1a", 0.6917, 0.8857, 0.4111], ["Zr", "1a", 0.7474, 0.702, 0.0441], ["Zr", "1a", 0.8064, 0.491, 0.7146], ["Zr", "1a", 0.893, 0.2254, 0.3389], ["O", "1a", 0.1144, 0.0537, 0.4419], ["O", "1a", 0.1201, 0.144, 0.1164], ["O", "1a", 0.2007, 0.9408, 0.7674], ["O", "1a", 0.2087, 0.8007, 0.1162], ["O", "1a", 0.2517, 0.7353, 0.4468], ["O", "1a", 0.2734, 0.5959, 0.7648], ["O", "1a", 0.2855, 0.4717, 0.0779], ["O", "1a", 0.308, 0.4175, 0.392], ["O", "1a", 0.442, 0.0655, 0.4048], ["O", "1a", 0.4829, 0.1453, 0.0586], ["O", "1a", 0.5147, 0.871, 0.9381], ["O", "1a", 0.5668, 0.7644, 0.2734], ["O", "1a", 0.5793, 0.7004, 0.6296], ["O", "1a", 0.6401, 0.3881, 0.3508], ["O", "1a", 0.6489, 0.351, 0.6932], ["O", "1a", 0.7791, 0.1266, 0.1886], ["O", "1a", 0.8849, 0.7921, 0.1945], ["O", "1a", 0.9213, 0.6901, 0.509], ["O", "1a", 0.9503, 0.5985, 0.8249], ["O", "1a", 0.9504, 0.4746, 0.1572], ["O", "1a", 0.9843, 0.3671, 0.4853], ["O", "1a", 0.9962, 0.263, 0.8232], ["N", "1a", 0.3509, 0.2653, 0.7179], ["N", "1a", 0.6274, 0.5181, 0.9774], ["N", "1a", 0.7751, 0.0211, 0.5471], ["N", "1a", 0.8458, 0.9315, 0.8737]], "relaxed_in": "r²SCAN", "starting_structure": "a calculated one from the Materials Project"}, "ground_state": {"method": "r²SCAN", "program": "dft", "energy_above_hull_meV_per_atom": 36, "band_gap_eV": 3.64, "magnetic_order": "none"}, "notes_on_the_results": {"notes": ["With 2% less and more volume (steps of 0.02 in ln V), and the shape and atoms relaxed, the pressure changes by +4.32 and −3.87 GPa, which is a bulk modulus of 205 GPa. Each 1% of volume changes a by 0.31%, b by 0.35% and c by 0.35%, and the angles too.", "The r²SCAN gap changes by +20 meV when squeezed and by −13 meV when stretched, so dE/d ln V is −0.84 eV and dE/dP is 4.1 meV per GPa.", "The least direct gap changes by +19 meV when squeezed and by −19 meV when stretched, so its dE/d ln V is −0.93 eV and its dE/dP is 4.5 meV per GPa.", "A slope of under 1 eV in the volume is within the method's error, so even its sign is unsure."]}, "run_times": {"this_property": ["r²SCAN relaxation in a fixed cell, 11 runs (40 atoms, 96 k-points): from 1.8 min (3 steps) to 3.5 min (6 steps) on 16 vCPUs (AMD EPYC), summing to 32 min.", "r²SCAN single point with band energies, 3 runs (40 atoms, 3×3×3 k-mesh, bands at 79 k-points): 49 to 66 s each on 16 vCPUs (AMD EPYC), summing to 2.8 min.", "Together these used 9.4 vCPU-hours."]}}